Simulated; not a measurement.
{"formula": "TiCrPd6", "space_group": "P4/mmm", "property": "plasma frequency and Fermi velocity", "method": {"name": "r²SCAN", "program": "The DFT code and BoltzTraP2 26.3.1", "known_error": "In our tests on 28 metals, its plasma frequencies missed the measured ones by 13% in the median and were mostly too high, most of all in the magnets Fe and FeSn, at 1.7 and 2.6 times the measured."}, "notes": ["BoltzTraP2 interpolated the bands from 3919 irreducible k-points. The sums over the Fermi surface are at 300 K, without spin–orbit coupling. The plasma frequency is Drude's, unscreened. All electrons are taken to have one mean free path λ, which isn't calculated. Correlations that make electrons heavier are left out.", "These are the figures of the magnetic order that is given, and can change much with that order.", "The remaining notes are on the crystal's structure and ground state.", "r²SCAN puts the magnetic metals Cr, Fe and Co too low in energy beside many of their compounds, so one that has been made can seem unstable, most of all where that element is among its competing phases.", "r²SCAN can give a metal moments that are too large, or that the real one lacks, and can choose the wrong order."], "values": {"plasma_frequency_eV": 2.93, "rms_fermi_velocity_1e5_m_per_s": 2.3, "resistivity_times_mean_free_path_1e-16_ohm_m2": 15.3, "lowest_plasma_frequency_eV": 2.63, "highest_plasma_frequency_eV": 3.06, "resistivity_times_mean_free_path_along_best_axis_1e-16_ohm_m2": 13.9, "resistivity_times_mean_free_path_along_worst_axis_1e-16_ohm_m2": 19.0}, "structure": {"cell": {"a": 3.894, "c": 7.817}, "sites": [["Ti", "1a", 0, 0, 0], ["Cr", "1b", 0, 0, 0.5], ["Pd", "1c", 0.5, 0.5, 0], ["Pd", "1d", 0.5, 0.5, 0.5], ["Pd", "4i", 0, 0.5, 0.2447]], "relaxed_in": "r²SCAN", "starting_structure": "a calculated one from the Alexandria database"}, "ground_state": {"method": "r²SCAN", "program": "dft", "energy_above_hull_meV_per_atom": 2, "magnetic_order": "antiferromagnetic"}, "notes_on_the_results": {"notes": ["The plasma frequency is 3.06 eV in the ab plane and 2.63 along c, with a root mean square of 2.93. On their own k-mesh, these sums have 0.92 states per eV and atom at the Fermi level.", "The resistivity times λ is 13.9 × 10⁻¹⁶ Ω m² in the ab plane and 19.0 along c, with a harmonic mean of 15.3."]}, "run_times": {"this_property": ["r²SCAN single point with band energies, 34 runs (16 atoms, 392 k-points, spin-polarised): from 24 s (bands at 38 k-points) to 77 s (bands at 280 k-points) on 16 vCPUs (AMD EPYC), summing to 28 min.", "BoltzTraP2, band interpolation and Boltzmann transport, 5 runs (16 atoms, 28 bands): from 8 s (38 irreducible k-points) to 23 s (1,391 irreducible k-points) on 4 vCPUs (AMD EPYC), summing to 62 s.", "BoltzTraP2, band interpolation and Boltzmann transport (16 atoms, 28 bands, 3,919 irreducible k-points): 90 s on 32 vCPUs (Intel Xeon).", "Together these used 8.3 vCPU-hours."]}}